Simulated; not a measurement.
{"formula": "TiCo2", "space_group": "Fd-3m", "property": "core-level shift in X-ray photoemission", "of": {"line": "Ti 2p", "reference": "titanium, in space group 194"}, "method": {"name": "r²SCAN without spin–orbit coupling, with a core electron lifted to the Fermi level on one atom in a supercell of 48 atoms, and the valence electrons relaxed (ΔSCF). Our own script subtracts the reference crystal's result", "program": "VASP 6.6.1", "known_error": "Our only tests on magnets were ten lines of Fe, Co, Ni, NiO, Co₃Sn₂S₂, CuBi₂O₄ and VN (to which r²SCAN gives moments), of which divalent Cu's lay 1.5 eV below the measured one, and the others from 0.7 below to 0.4 above, while in ionic oxides without moments most lines were about 1 eV too high."}, "notes": ["A positive shift is a higher binding energy than the reference's. The initial-state part is from the level's depth in the ground state, and the screening part is positive where the hole is screened less well than in the reference. Satellites, vibrations and surfaces are left out.", "The level's depth is from the crystal's own cell, and the screening part from two runs of the supercell with the same settings, with the hole and without. There the hole's atom is a species of its own, and the others may have softer PAW files.", "The reference was calculated at its measured structure.", "The remaining notes are on the crystal's structure and ground state.", "r²SCAN puts the magnetic metals Cr, Fe and Co too low in energy beside many of their compounds, so one that has been made can seem unstable, most of all where that element is among its competing phases.", "r²SCAN can give a metal moments that are too large, or that the real one lacks, and can choose the wrong order."], "values": {"binding_energy_from_the_fermi_level_eV": 454.22, "binding_energy_shift_eV": 0.42, "initial_state_part_eV": 0.47, "screening_part_eV": -0.04, "counted_from": "the Fermi level", "reference_counted_from": "the Fermi level"}, "structure": {"origin_choice": 2, "cell": {"a": 6.688}, "sites": [["Ti", "8a", 0.125, 0.125, 0.125], ["Co", "16d", 0.5, 0.5, 0.5]], "relaxed_in": "r²SCAN", "starting_structure": "a measured one from the Crystallography Open Database"}, "ground_state": {"method": "r²SCAN", "program": "our DFT code", "energy_above_hull_meV_per_atom": 48, "magnetic_order": "ferrimagnetic"}, "notes_on_the_results": {"notes": ["The spins were started in the crystal's ferrimagnetic order. The reference, titanium, is calculated with no moments allowed, so any shift includes what the moments themselves do. The calculated moment on Ti, if it is real, would split the line into a multiplet. That is left out, since the level is averaged over both spins, so a spectrum's tallest peak may lie elsewhere. The hole changes its atom's valence moment from 0.7 to 0.3 μB. A real line then has satellites, and this is the energy of its best screened part."]}, "run_times": {"this_property": ["VASP, r²SCAN ground state with its core levels, 2 runs: 37 s (2 atoms, 6,776 k-points) and 2.0 min (6 atoms, 11×11×11 k-mesh, spin-polarised) on 16 vCPUs (AMD EPYC).", "VASP, r²SCAN ΔSCF core-level binding energy from a ground state and a core-hole run, 2 runs (4×4×4 k-mesh): 8.3 min (36 atoms) and 58 min (48 atoms, spin-polarised) on 16 vCPUs (AMD EPYC).", "Together these used 19 vCPU-hours.", "Its runs, timed or not, include those on its reference."]}}